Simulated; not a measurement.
{"conductor": "TiSi2 (C54)", "space_group": "Fddd", "boundary": "(113) twin boundary", "disorientation_deg": 69, "guest": "H as an interstitial", "series": ["The resistance that guests add to the (113) twin boundary of TiSi2 (C54)", "The resistance that H adds to conductors' grain boundaries"], "method": "Landauer transmission at zero bias between two semi-infinite perfect crystals, from plane-wave PAW DFT in our DFT code, in r²SCAN, PBEsol and LAK (the meta-GGA of Lebeda, Aschebrock and Kümmel), all on one structure. The junction's potential comes from a slab of 129 atoms, with about 15 Å or more of each crystal, k-points that span 38 Å or more, a Gaussian smearing of 0.1 eV and no search for lower electronic states. Each crystal's potential comes from a bulk run of its own. The plane waves fade out smoothly around 510 eV in r²SCAN, 480 eV in PBEsol and 570 eV in LAK. The conductance per area, G, is averaged over the electrons' energies at 300 K, with the atoms at rest, and is summed over 828 inequivalent k-points in r²SCAN, which the program refined. With G₁ and G₂ the perfect crystals' ballistic conductances, the specific resistance is 1/G − (1/G₁ + 1/G₂)/2, a formula that takes the arriving electrons' directions to be randomised. 1 fΩ m² is 10⁻¹⁵ Ω m². Those sizes and methods are of the cell with 2.79 guests per nm². The clean boundary has the same cutoffs, in its own repeat.", "structure_found_by": "The clean boundary is flat, ordered and at 0 K. 7,218 trials on interatomic potentials, ranked by the learned potential PET-MAD, proposed its forms, at the crystal's own composition. r²SCAN relaxed the best in a periodic bicrystal, whose boundaries are about 14 Å apart, and this is the lowest that ended soundly, or the simplest that ties with it. It was then set between two perfect crystals at r²SCAN's lattice, which were held at the offset of that bicrystal's grains, and r²SCAN relaxed the 20 Å between them again, in a slab with about 7 Å or more of each. At 1.4 guests per nm², a learned potential proposed the guest's sites, r²SCAN relaxed 6 of them, and the lowest sound one was taken. Each denser cell starts from that site in a smaller repeat, with no new search, so it needn't be the lowest form at its coverage, and whether it would form wasn't calculated. Every cell was relaxed as a bicrystal with guests at one of its two boundaries, whose grains could part and slide, and then between perfect crystals as the clean one was. The guests are an ordered array, and not a random one. The dilute guest had no moment over 0.1 μB, so no cell has spin.", "tests": "On 15 ordered grain boundaries in 11 conductors, 25 Å of each crystal in the slab changed the resistance by at most 0.5%. Relaxing a region about 10 Å thicker around each of those boundaries changed its resistance by at most 2%. As a second code, SIESTA with TBtrans repeated 200 of our smaller ordered boundaries in PBEsol, on the same structures and by the same formula. Of those, 95 had a guest, and 183 were drawn at random. It gave no result on 2 more. Our DFT code's whole resistance differed from SIESTA's by a median 1.3%, and by at most 20%. In seven null tests, in which the guest was the host's own atom in a shaken supercell, the resistance came within 1.5% of the clean boundary's, and our margin for a real change is twice that. Without the refined run, what the guests add in the main method moved by a median 0.2% of the clean boundary's resistance, and by at most 3%, in 51 cells of 19 cases. A null test at copper's coherent twin was then 3.6% off, so without that run the margin is 7% at a boundary that reflects under a tenth.", "lab_check": "We found no usable measurement of what a known amount of an impurity adds to a boundary's resistance. On elemental metals' clean boundaries this method missed its lab check, as in earlier studies, since real polycrystals resisted up to several times as much.", "the_dilute_site": {"about": "In r²SCAN, PBEsol and RPBE, on r²SCAN's structures, scaled to each method's lattice, at a fixed length and at 0 K. A negative energy favours the boundary over the guest's lowest such site in the bulk. In 20 tests, twice the area moved such an energy by about 0.04 eV on average (3 to 6% of the mean size), and by 0.2 eV at most. The lab check above isn't of these energies.", "sort": "an added atom", "distance_from_the_boundary's_plane_A": 0.55, "segregation_energy_eV": {"r²SCAN": -0.6, "PBEsol": -0.58, "RPBE": -0.57}}, "by_coverage": [{"guests_per_nm2": 1.4, "guests'_spacing_along_their_rows_and_between_those_A": [8.3, 8.6], "doubts": ["Some of these results are doubtful; see the notes after them."], "results": {"r²SCAN": {"specific_resistance_fOhm_m2": 1.74, "conductance_per_fOhm_m2": 0.2942, "perfect_crystal's_ballistic_conductance_per_fOhm_m2": 0.601, "percent_of_channels_reflected": 51.1, "program's_estimate_of_the_k_sum's_error_in_the_conductance_percent": 0.6}, "PBEsol": {"specific_resistance_fOhm_m2": 1.72, "conductance_per_fOhm_m2": 0.2953, "perfect_crystal's_ballistic_conductance_per_fOhm_m2": 0.601, "percent_of_channels_reflected": 50.8, "program's_estimate_of_the_k_sum's_error_in_the_conductance_percent": 0.7}, "LAK": {"specific_resistance_fOhm_m2": 1.73, "conductance_per_fOhm_m2": 0.2957, "perfect_crystal's_ballistic_conductance_per_fOhm_m2": 0.605, "percent_of_channels_reflected": 51.1, "program's_estimate_of_the_k_sum's_error_in_the_conductance_percent": 0.7}}, "clean_boundary's_specific_resistance_fOhm_m2": {"r²SCAN": 1.67, "PBEsol": 1.66, "LAK": 1.66}, "added_resistance_fOhm_m2": {"r²SCAN": 0.06, "PBEsol": 0.06, "LAK": 0.07}, "added_as_percent_of_the_clean": {"r²SCAN": 4, "PBEsol": 4, "LAK": 4}, "agreement": "All 3 methods with a value have it raise the resistance, by 4%.", "in_r²SCAN": {"guest's_neighbours_within_1.25_times_its_shortest_bonds_A": {"Si": [1.79], "Ti": [1.84, 1.97]}, "widening_over_the_clean_boundary_A": 0.01, "grains'_slide_from_the_start_A": 0.01, "largest_change_in_a_distance_under_3.5_A_from_the_start_A": 0.01, "guest's_Bader_charge_e": -0.63}, "notes_on_the_results": {"doubts": ["In r²SCAN and PBEsol and LAK this cell or the clean one lacks the second, refined self-consistent run, so their difference is less sure."]}}, {"guests_per_nm2": 2.79, "guests'_spacing_along_their_rows_and_between_those_A": [4.8, 7.5], "doubts": ["Some of these results are doubtful; see the notes after them."], "results": {"r²SCAN": {"specific_resistance_fOhm_m2": 1.88, "conductance_per_fOhm_m2": 0.282, "perfect_crystal's_ballistic_conductance_per_fOhm_m2": 0.6, "percent_of_channels_reflected": 53.0, "program's_estimate_of_the_k_sum's_error_in_the_conductance_percent": 0.6}, "PBEsol": {"specific_resistance_fOhm_m2": 1.86, "conductance_per_fOhm_m2": 0.2832, "perfect_crystal's_ballistic_conductance_per_fOhm_m2": 0.6, "percent_of_channels_reflected": 52.8, "program's_estimate_of_the_k_sum's_error_in_the_conductance_percent": 0.6}, "LAK": {"specific_resistance_fOhm_m2": 1.87, "conductance_per_fOhm_m2": 0.2837, "perfect_crystal's_ballistic_conductance_per_fOhm_m2": 0.604, "percent_of_channels_reflected": 53.0, "program's_estimate_of_the_k_sum's_error_in_the_conductance_percent": 0.7}}, "clean_boundary's_specific_resistance_fOhm_m2": {"r²SCAN": 1.67, "PBEsol": 1.66, "LAK": 1.66}, "added_resistance_fOhm_m2": {"r²SCAN": 0.21, "PBEsol": 0.21, "LAK": 0.21}, "added_as_percent_of_the_clean": {"r²SCAN": 12, "PBEsol": 13, "LAK": 13}, "agreement": "All 3 methods with a value have it raise the resistance, by 12% to 13%.", "in_r²SCAN": {"guest's_neighbours_within_1.25_times_its_shortest_bonds_A": {"Si": [1.81], "Ti": [1.84, 1.96]}, "widening_over_the_clean_boundary_A": 0.03, "grains'_slide_from_the_start_A": 0.05, "largest_change_in_a_distance_under_3.5_A_from_the_start_A": 0.06, "guest's_Bader_charge_e": -0.61}, "notes_on_the_results": {"doubts": ["In r²SCAN and PBEsol and LAK this cell or the clean one lacks the second, refined self-consistent run, so their difference is less sure."]}}], "the_boundary": {"about": "In r²SCAN, for the clean boundary in the periodic bicrystal. A bond joins unlike atoms within 3.47 Å. An atom is disturbed if its neighbours lie, as a root mean square, over a tenth of the shortest bond from their places in either grain.", "lattice_constants_A": [4.779, 8.228, 8.521], "energy_J_m2": 1.369, "excess_volume_A3_per_A2": 0.21, "repeat's_area_A2": 35.8, "the_boundary's_plane_is": "no mirror or glide plane", "disturbed_atoms_per_nm2": 33.5, "net_bonds_missing_per_nm2": 5.6, "shortest_distances_A": {"bicrystal": {"Si–Si": 2.27, "Si–Ti": 2.44, "Ti–Ti": 3.12}, "bulk": {"Si–Si": 2.52, "Si–Ti": 2.55, "Ti–Ti": 3.19}}}, "structure_at_2.79_guests_per_nm2": {"guest's_place_among_the_atoms_between_counted_from_0": 24, "repeat_in_the_plane_A": [[4.7576, 0.0, 0.0], [-1.1574, 7.5218, 0.0]], "lower_crystal": {"fills_the_heights_below_A": 4.007, "vectors_A": [[-4.7576, 0.0, 0.0], [1.1574, -7.5218, 0.0], [-2.3574, 3.4055, 2.3408]], "atoms_A": [["Ti", 4.758, 3.458, 8.982], ["Ti", 5.937, 2.962, 6.056], ["Si", 8.272, 1.913, 2.749], ["Si", 5.959, 3.02, 3.51], ["Si", 8.338, 1.813, 5.266], ["Si", 3.536, 4.111, 6.846]]}, "atoms_between_A": [["Ti", 3.557, 4.171, 4.297], ["Si", 1.137, 0.705, 4.503], ["Si", 1.156, 5.317, 5.083], ["Si", 3.578, 1.811, 5.257], ["Si", 3.602, 6.427, 5.848], ["Ti", 1.181, 2.963, 6.054], ["Ti", 2.36, 0.049, 6.641], ["Si", 3.536, 4.113, 6.844], ["Si", -0.044, 1.199, 7.421], ["Si", 1.218, 5.214, 7.601], ["Si", 2.412, 2.306, 8.177], ["Ti", 3.582, 6.371, 8.39], ["Ti", 0.002, 3.451, 8.984], ["Si", 2.334, -0.002, 9.188], ["Si", 2.357, 4.606, 9.752], ["Si", 0.04, 1.081, 9.937], ["Si", 0.048, 5.71, 10.518], ["Ti", 2.362, 2.268, 10.727], ["Ti", 2.413, 6.817, 11.333], ["Si", -0.015, 3.435, 11.532], ["Si", 1.21, 0.455, 12.129], ["Si", 2.399, 4.446, 12.323], ["Si", 3.727, 1.529, 12.632], ["Ti", -0.028, 5.612, 13.074], ["H", 3.536, 4.37, 13.728], ["Ti", 1.212, 2.616, 13.76], ["Si", 2.322, 6.722, 13.773], ["Si", 3.558, 1.513, 14.898], ["Si", 1.306, 4.834, 15.091], ["Si", 1.215, 0.416, 15.257], ["Ti", 3.68, 3.919, 15.631], ["Ti", 2.576, 6.777, 16.242], ["Si", 1.311, 2.67, 16.413], ["Si", 0.133, 5.639, 17.051], ["Si", 3.614, 1.606, 17.3], ["Si", 2.479, 4.466, 17.806], ["Ti", 1.268, 0.481, 17.947], ["Ti", 0.119, 3.372, 18.588], ["Si", 2.521, 6.816, 18.782], ["Si", 2.478, 2.217, 19.406], ["Si", 0.077, 5.721, 19.563], ["Si", 0.056, 1.106, 20.126], ["Ti", 2.476, 4.581, 20.342], ["Ti", 1.304, 7.48, 20.922], ["Si", 0.121, 3.417, 21.129], ["Si", 3.703, 6.332, 21.719], ["Si", 2.432, 2.313, 21.901], ["Si", 1.253, 5.221, 22.476], ["Ti", 0.076, 1.166, 22.673], ["Ti", 3.655, 4.077, 23.263], ["Si", 2.477, 0.019, 23.47], ["Si", 1.295, 2.925, 24.061], ["Si", 3.632, 6.435, 24.23]], "upper_crystal": {"fills_the_heights_above_A": 24.523, "vectors_A": [[4.7576, 0.0, 0.0], [-1.1574, 7.5218, 0.0], [2.3574, -3.4055, 2.3408]], "atoms_A": [["Ti", -1.103, 4.076, 23.264], ["Ti", -2.281, 4.572, 20.338], ["Si", -4.616, 5.621, 17.032], ["Si", -2.304, 4.514, 17.793], ["Si", -4.683, 5.721, 19.548], ["Si", 0.12, 3.422, 21.128]]}}, "run_times": ["r²SCAN relaxation between two leads, in our DFT code (88 atoms): 13 s on one H200.", "r²SCAN relaxation of a bicrystal and its third vector, in our DFT code, 2 runs (144 to 145 atoms): 209 to 266 s each on 32 vCPUs (AMD EPYC 9755).", "r²SCAN relaxation between two leads, in our DFT code, 2 runs (89 to 177 atoms): 136 to 429 s each on 32 vCPUs (AMD EPYC 9755, Intel Xeon).", "r²SCAN transmission in our DFT code (257 atoms): 245 s on one H100.", "PBEsol transmission in our DFT code (257 atoms): 252 s on one H100.", "LAK transmission in our DFT code (257 atoms): 282 s on one H100.", "r²SCAN transmission in our DFT code, 2 runs (128 to 129 atoms): 2,315 to 2,328 s each on 32 vCPUs (AMD EPYC 9755).", "PBEsol transmission in our DFT code, 2 runs (128 to 129 atoms): 960 to 2,075 s each on 32 vCPUs (AMD EPYC, AMD EPYC 9755).", "LAK transmission in our DFT code, 2 runs (128 to 129 atoms): 2,143 to 3,132 s each on 32 vCPUs (AMD EPYC, Intel Xeon).", "r²SCAN relaxation of a bicrystal and its third vector, in our DFT code, 2 runs (72 to 73 atoms): 104 to 137 s each on 16 vCPUs (Intel Xeon 6975P-C)."]}